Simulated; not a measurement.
{"material": "amorphous Al₀.₉Ba₀.₁O₁.₄₅ on monolayer MoSe₂", "family": "amorphous insulators on monolayer channels", "design": {"channel": "MoSe2", "host": "Al", "guest": "Ba", "share": 0.1, "nitrogen": 0}, "what": "one periodic stack of amorphous Al₀.₉Ba₀.₁O₁.₄₅ and monolayer MoSe₂, with two interfaces", "formula": "Al52Ba6Mo12H8O88Se24", "method": "A stack is periodic, with one perfect trigonal prismatic sheet of 12 formula units between the two faces of a film of the insulator. The film was melted and quenched alone by the learned potential PET-MAD, with every mass set to 25 u, and four hydrogens on each face, which extra anions balance (two H₂O in an oxide). Restraints kept it within 21 Å, the anions apart, and each hydrogen on an anion near its face. That potential, with D3's dispersion, laid the sheet on the film and set the stack's height. Then r²SCAN+rVV10 relaxed its atoms for up to about eight steps at Γ, and r²SCAN at one other k-point lined up the sheet and the film's middle by the potentials at their atoms. The insulator's edges are medians over 6 cells of the glass alone, which PET-MAD quenched and r²SCAN relaxed. They are from PBE0 with 1/ε∞ of exact exchange, in one snapshot of PET-MAD's zero-point and 300 K vibrations. The sheet is cut from the 2H crystal, as r²SCAN+rVV10 relaxes that. Its edges are the free sheet's in HSE06, each moved as spin–orbit coupling moves r²SCAN's. The code is our DFT code, but for the crystal, the spin–orbit shifts and the glass's ε∞, which are VASP's.", "check_against_measurements": {"summary": "This method failed its check, against 20 barriers for holes by photoemission on MoS₂ and WS₂ of one or more layers. A change of insulator was 1.31 eV off (root mean square), where 0.5 was allowed and predicting no change gives 1.28. The values were 1.0 eV off, and the worst, one each of TiO₂ and ZnO, 2.5 eV. Three changes of channel on silica were 0.95 eV off, against 0.57. Six conduction edges by internal photoemission were from 0.4 eV too low to 1.4 eV too high. These figures are from before hydrogen was tethered to the anions in the melt. The channel's gap, which the barrier for electrons subtracts, is unchecked, as are the density, the permittivity and the bonds.", "properties": {}}, "caveats": ["The barriers rest on the dipoles of the film's faces, which the potential and the assumed amount of hydrogen set, and the standard errors leave that out. The potential feels no long-range field, and nothing keeps a film unpolarised. So a stack's barriers are for the film's middle, between faces whose own can differ by 2 eV. An insulator that is grown on a sheet may meet it quite differently, and its screening of the sheet's gap isn't included.", "A stack has a gap if r²SCAN gives it over 0.3 eV at its one k-point. The others are averaged in, and the mean is unsound if they are the majority.", "By our own rule, a cell is partly crystallised if its cations' strongest Bragg peak is over half a perfect crystal's. Glassy ones have 0.15 to 0.4 of it, and some lie between.", "The hybrid's gaps of these glasses can miss those of real films by about 2 eV either way. Silica's is 9.9 eV against a measured 8.9 (Afanas'ev and Stesmans, 2000).", "The quick quench leaves defects in some films, such as molecules of water, or silicon with under four anions."], "this_stack": {"electron_barrier_ev": 1.604, "hole_barrier_ev": 3.778, "r2scan_gap_at_one_k_point_ev": 1.99}, "mean_of_all_stacks": {"electron_barrier_ev": 2.26, "hole_barrier_ev": 3.121, "percent_with_a_gap": 100.0}, "partly_crystallised": false, "strongest_bragg_peak_of_the_cations": 0.214, "closest_pair_across_without_hydrogen": {"atoms": "Se–O", "angstrom": 2.94}, "hydrogens_on_no_anion": 0, "oxygens_with_two_or_more_hydrogens": 0, "quench_ps": 15.3, "structure_from_learned_potential": {"lattice_angstrom": [[11.46, 0.0, 0.0], [-5.73, 9.924, 0.0], [0.0, 0.0, 25.865]], "sites_fractional": [["Mo", 0.171, 0.6966, 0.0659], ["Se", 0.8355, 0.364, 0.0046], ["Se", 0.8367, 0.3607, 0.1312], ["Mo", 0.338, 0.0271, 0.0658], ["Se", 0.0022, 0.694, 0.0029], ["Se", 0.0057, 0.696, 0.131], ["Mo", 0.1695, 0.1949, 0.0656], ["Se", 0.8359, 0.8605, 0.0032], ["Se", 0.8367, 0.8614, 0.1309], ["Mo", 0.336, 0.5278, 0.0655], ["Se", 0.0022, 0.1948, 0.002], ["Se", 0.0042, 0.1956, 0.1303], ["Mo", 0.5037, 0.8617, 0.0665], ["Se", 0.1689, 0.5278, 0.0017], ["Se", 0.1691, 0.5294, 0.1287], ["Mo", 0.503, 0.3606, 0.0659], ["Se", 0.1701, 0.0274, 0.0023], ["Se", 0.1725, 0.03, 0.129], ["Mo", 0.6691, 0.6937, 0.0669], ["Se", 0.3368, 0.3612, 0.0015], ["Se", 0.3359, 0.3606, 0.1293], ["Mo", 0.8367, 0.0285, 0.0668], ["Se", 0.5039, 0.6946, 0.0024], ["Se", 0.5012, 0.6935, 0.1303], ["Mo", 0.6694, 0.1938, 0.067], ["Se", 0.3381, 0.8609, 0.0017], ["Se", 0.3373, 0.8617, 0.1302], ["Mo", 0.8367, 0.5295, 0.0679], ["Se", 0.5046, 0.1946, 0.0019], ["Se", 0.5025, 0.1939, 0.1304], ["Mo", 0.0039, 0.861, 0.0668], ["Se", 0.671, 0.5283, 0.0028], ["Se", 0.6674, 0.5265, 0.1312], ["Mo", 0.003, 0.3613, 0.0663], ["Se", 0.6708, 0.0287, 0.0026], ["Se", 0.6698, 0.0277, 0.131], ["Al", 0.6772, 0.3845, 0.7921], ["O", 0.7509, 0.7021, 0.5826], ["Al", 0.9835, 0.4053, 0.7843], ["O", 0.1119, 0.9643, 0.7147], ["Al", 0.3976, 0.8484, 0.7327], ["Al", 0.0084, 0.1283, 0.6241], ["O", 0.5571, 0.1243, 0.2961], ["O", 0.0026, 0.8727, 0.8871], ["Al", 0.4739, 0.6239, 0.6754], ["Al", 0.1244, 0.7911, 0.3822], ["O", 0.3271, 0.2256, 0.729], ["Al", 0.1918, 0.2955, 0.8213], ["Al", 0.5148, 0.1291, 0.4532], ["Al", 0.906, 0.0835, 0.4427], ["O", 0.5991, 0.7675, 0.6402], ["O", 0.6366, 0.8899, 0.2652], ["O", 0.7349, 0.9963, 0.4431], ["O", 0.1396, 0.5494, 0.7616], ["O", 0.9535, 0.3869, 0.7144], ["O", 0.8988, 0.4851, 0.4496], ["O", 0.6956, 0.2432, 0.4638], ["O", 0.2167, 0.2264, 0.403], ["Al", 0.9565, 0.2172, 0.3323], ["O", 0.458, 0.7407, 0.4514], ["O", 0.7322, 0.7362, 0.8471], ["O", 0.4987, 0.1329, 0.386], ["O", 0.0651, 0.8974, 0.2434], ["O", 0.8595, 0.3649, 0.5516], ["O", 0.202, 0.8943, 0.6175], ["O", 0.1478, 0.1878, 0.5845], ["O", 0.2622, 0.7602, 0.682], ["O", 0.8663, 0.5869, 0.8947], ["O", 0.3409, 0.6698, 0.2963], ["Al", 0.6758, 0.117, 0.7602], ["Ba", 0.8334, 0.8421, 0.2922], ["O", 0.9696, 0.9788, 0.4158], ["O", 0.0982, 0.5254, 0.6312], ["Al", 0.3117, 0.6094, 0.7802], ["O", 0.4778, 0.9661, 0.4767], ["O", 0.2502, 0.4916, 0.4322], ["O", 0.0993, 0.1348, 0.7917], ["O", 0.8119, 0.1687, 0.3001], ["Al", 0.4676, 0.8521, 0.8332], ["O", 0.9978, 0.1537, 0.4983], ["O", 0.1399, 0.4205, 0.5531], ["O", 0.8019, 0.7836, 0.4839], ["Al", 0.4486, 0.1675, 0.7201], ["O", 0.3151, 0.7828, 0.7923], ["O", 0.56, 0.9448, 0.7723], ["O", 0.4927, 0.9483, 0.6171], ["Al", 0.1684, 0.8646, 0.6857], ["O", 0.5617, 0.3905, 0.3295], ["O", 0.9235, 0.2277, 0.4026], ["Al", 0.8829, 0.6785, 0.7345], ["Al", 0.6515, 0.0389, 0.2941], ["Al", 0.3386, 0.7993, 0.4522], ["Ba", 0.2047, 0.9536, 0.8243], ["Al", 0.5984, 0.2638, 0.3379], ["Al", 0.5697, 0.6827, 0.8684], ["O", 0.3443, 0.443, 0.3317], ["O", 0.0601, 0.3395, 0.8326], ["O", 0.7518, 0.5033, 0.738], ["O", 0.4198, 0.6912, 0.7241], ["Al", 0.8282, 0.3046, 0.4161], ["Al", 0.22, 0.3819, 0.3828], ["O", 0.5153, 0.5286, 0.8965], ["O", 0.9331, 0.2365, 0.6222], ["Al", 0.3609, 0.2939, 0.4473], ["O", 0.7451, 0.1206, 0.6988], ["O", 0.4696, 0.4632, 0.4211], ["O", 0.2556, 0.1238, 0.3144], ["O", 0.8044, 0.7529, 0.6985], ["Al", 0.141, 0.2749, 0.5276], ["Al", 0.7744, 0.8025, 0.6394], ["O", 0.2992, 0.8973, 0.2974], ["Al", 0.4238, 0.9797, 0.3456], ["Al", 0.1443, 0.1241, 0.7288], ["O", 0.4215, 0.1979, 0.4767], ["Al", 0.2472, 0.5503, 0.5969], ["O", 0.8515, 0.4256, 0.8113], ["O", 0.6305, 0.3556, 0.8627], ["O", 0.6282, 0.8584, 0.5381], ["O", 0.5373, 0.9173, 0.3459], ["Al", 0.805, 0.4203, 0.8797], ["Al", 0.6707, 0.7245, 0.5265], ["O", 0.591, 0.2136, 0.7634], ["O", 0.8975, 0.9591, 0.6169], ["Al", 0.2463, 0.4853, 0.2919], ["Al", 0.7976, 0.576, 0.5724], ["Al", 0.7766, 0.3936, 0.5017], ["Al", 0.5216, 0.7753, 0.3118], ["Al", 0.5273, 0.826, 0.5926], ["Al", 0.8728, 0.7169, 0.859], ["O", 0.9531, 0.6486, 0.5409], ["O", 0.2148, 0.4304, 0.2298], ["O", 0.5386, 0.2795, 0.6701], ["O", 0.4218, 0.9586, 0.8674], ["Al", 0.8961, 0.2187, 0.86], ["Al", 0.409, 0.5593, 0.4615], ["Al", 0.3164, 0.8378, 0.6181], ["O", 0.7704, 0.3674, 0.3656], ["O", 0.0255, 0.6917, 0.7011], ["O", 0.5325, 0.4146, 0.7926], ["Al", 0.5919, 0.8993, 0.4748], ["O", 0.0932, 0.9088, 0.349], ["O", 0.8414, 0.2983, 0.9009], ["O", 0.3127, 0.2782, 0.8566], ["Al", 0.1914, 0.9572, 0.2899], ["O", 0.522, 0.5048, 0.6962], ["Al", 0.1094, 0.0723, 0.3662], ["Al", 0.0299, 0.6485, 0.4829], ["O", 0.2978, 0.862, 0.3969], ["Al", 0.8881, 0.7977, 0.4279], ["O", 0.871, 0.0604, 0.8781], ["Ba", 0.05, 0.9254, 0.5427], ["O", 0.0312, 0.6294, 0.3589], ["O", 0.2942, 0.4342, 0.775], ["O", 0.5966, 0.8574, 0.8798], ["O", 0.9397, 0.7527, 0.7951], ["O", 0.3467, 0.7214, 0.582], ["Al", 0.5143, 0.5024, 0.3527], ["O", 0.364, 0.9902, 0.7176], ["O", 0.299, 0.3412, 0.5002], ["O", 0.0361, 0.1674, 0.6926], ["O", 0.1053, 0.3792, 0.3326], ["O", 0.0335, 0.7796, 0.4434], ["O", 0.5082, 0.5908, 0.5186], ["O", 0.4345, 0.6748, 0.8307], ["Al", 0.4151, 0.4007, 0.7482], ["Al", 0.4888, 0.3896, 0.8615], ["O", 0.6813, 0.4542, 0.5285], ["Al", 0.8671, 0.5473, 0.3797], ["O", 0.1971, 0.7025, 0.4879], ["O", 0.5833, 0.672, 0.3321], ["Ba", 0.6678, 0.1948, 0.6148], ["O", 0.8095, 0.6626, 0.3836], ["O", 0.8244, 0.1812, 0.7964], ["Al", 0.9937, 0.39, 0.5875], ["Ba", 0.8333, 0.9305, 0.7833], ["O", 0.3525, 0.5155, 0.6317], ["Al", 0.9169, 0.2301, 0.6921], ["Al", 0.6497, 0.4551, 0.683], ["O", 0.0021, 0.0955, 0.3255], ["Al", 0.0896, 0.5766, 0.6976], ["Ba", 0.4463, 0.3744, 0.5769], ["O", 0.7536, 0.4937, 0.6307], ["H", 0.3011, 0.7282, 0.2919], ["H", 0.2808, 0.4834, 0.2042], ["H", 0.3127, 0.2148, 0.3027], ["H", 0.0849, 0.8997, 0.2071], ["H", 0.011, 0.8712, 0.9241], ["H", 0.6856, 0.9315, 0.8889], ["H", 0.9253, 0.0399, 0.9004], ["H", 0.4789, 0.0136, 0.895]]}, "structure_after_r2scan": {"lattice_angstrom": [[11.46, 0.0, 0.0], [-5.73, 9.924, 0.0], [0.0, 0.0, 25.865]], "sites_fractional": [["Mo", 0.1683, 0.7411, 0.065], ["Se", 0.832, 0.4086, 0.0024], ["Se", 0.8329, 0.4052, 0.1301], ["Mo", 0.3337, 0.0737, 0.065], ["Se", 0.9994, 0.7392, 0.0022], ["Se", 0.0018, 0.7406, 0.1294], ["Mo", 0.1669, 0.2407, 0.0652], ["Se", 0.8332, 0.906, 0.0017], ["Se", 0.8337, 0.9072, 0.13], ["Mo", 0.3336, 0.5724, 0.0648], ["Se", 0.0002, 0.2405, 0.0007], ["Se", 0.0002, 0.2404, 0.1296], ["Mo", 0.5006, 0.9066, 0.0653], ["Se", 0.1664, 0.5731, 0.0005], ["Se", 0.1668, 0.5742, 0.1283], ["Mo", 0.5009, 0.4073, 0.0648], ["Se", 0.1667, 0.0737, 0.0009], ["Se", 0.1683, 0.0754, 0.1295], ["Mo", 0.6665, 0.7392, 0.0659], ["Se", 0.3336, 0.4062, 0.0003], ["Se", 0.3347, 0.4064, 0.129], ["Mo", 0.8336, 0.074, 0.0653], ["Se", 0.5004, 0.739, 0.0012], ["Se", 0.499, 0.739, 0.1297], ["Mo", 0.6663, 0.2393, 0.0654], ["Se", 0.3341, 0.9072, 0.0008], ["Se", 0.3344, 0.9077, 0.1296], ["Mo", 0.8326, 0.5735, 0.0667], ["Se", 0.5005, 0.2403, 0.0005], ["Se", 0.4998, 0.2401, 0.1293], ["Mo", 0.001, 0.9077, 0.0659], ["Se", 0.669, 0.5742, 0.0013], ["Se", 0.6653, 0.5727, 0.1305], ["Mo", 0.9994, 0.4063, 0.0651], ["Se", 0.667, 0.0734, 0.0007], ["Se", 0.6668, 0.073, 0.1298], ["Al", 0.6811, 0.3767, 0.7934], ["O", 0.7522, 0.6903, 0.5826], ["Al", 0.9865, 0.3969, 0.7855], ["O", 0.1157, 0.9548, 0.7152], ["Al", 0.4013, 0.8399, 0.733], ["Al", 0.0089, 0.117, 0.6247], ["O", 0.5561, 0.1117, 0.2959], ["O", 0.9977, 0.8692, 0.886], ["Al", 0.4754, 0.6129, 0.676], ["Al", 0.1254, 0.7794, 0.3818], ["O", 0.3298, 0.2159, 0.7302], ["Al", 0.1939, 0.2862, 0.8222], ["Al", 0.5157, 0.1163, 0.4529], ["Al", 0.9068, 0.0709, 0.4426], ["O", 0.5998, 0.7553, 0.6399], ["O", 0.6359, 0.8784, 0.265], ["O", 0.736, 0.9802, 0.4422], ["O", 0.1421, 0.5411, 0.7622], ["O", 0.9562, 0.3766, 0.7155], ["O", 0.8991, 0.4725, 0.4497], ["O", 0.6958, 0.231, 0.4637], ["O", 0.2181, 0.215, 0.4027], ["Al", 0.9561, 0.2061, 0.3328], ["O", 0.4591, 0.7283, 0.4509], ["O", 0.731, 0.7216, 0.8446], ["O", 0.4998, 0.1209, 0.3858], ["O", 0.0675, 0.8905, 0.243], ["O", 0.8601, 0.3511, 0.5517], ["O", 0.2053, 0.8857, 0.6176], ["O", 0.1481, 0.1759, 0.5849], ["O", 0.2655, 0.7512, 0.6821], ["O", 0.8728, 0.5824, 0.8946], ["O", 0.3397, 0.6604, 0.2978], ["Al", 0.6784, 0.108, 0.7616], ["Ba", 0.8348, 0.8355, 0.2911], ["O", 0.9719, 0.967, 0.4161], ["O", 0.0999, 0.5142, 0.6317], ["Al", 0.3135, 0.6006, 0.7808], ["O", 0.4794, 0.9535, 0.4764], ["O", 0.2514, 0.4797, 0.4326], ["O", 0.102, 0.1256, 0.7923], ["O", 0.8115, 0.1567, 0.3004], ["Al", 0.4699, 0.843, 0.8335], ["O", 0.9986, 0.1408, 0.4982], ["O", 0.1409, 0.4081, 0.5537], ["O", 0.8031, 0.7692, 0.4836], ["Al", 0.4513, 0.1582, 0.7212], ["O", 0.3179, 0.7746, 0.7923], ["O", 0.5626, 0.9355, 0.7727], ["O", 0.4958, 0.9375, 0.6162], ["Al", 0.1718, 0.8551, 0.6861], ["O", 0.557, 0.3752, 0.3291], ["O", 0.9211, 0.2146, 0.4031], ["Al", 0.8862, 0.6698, 0.7347], ["Al", 0.6512, 0.027, 0.2937], ["Al", 0.3395, 0.7865, 0.452], ["Ba", 0.2074, 0.9453, 0.8266], ["Al", 0.5975, 0.2513, 0.3374], ["Al", 0.5711, 0.6732, 0.8678], ["O", 0.3419, 0.4322, 0.3302], ["O", 0.0623, 0.33, 0.8333], ["O", 0.7551, 0.4947, 0.7389], ["O", 0.423, 0.6819, 0.7247], ["Al", 0.8283, 0.2941, 0.416], ["Al", 0.2215, 0.3708, 0.3829], ["O", 0.5163, 0.5202, 0.8968], ["O", 0.9347, 0.2261, 0.6232], ["Al", 0.3614, 0.2813, 0.4473], ["O", 0.7474, 0.1106, 0.7002], ["O", 0.4677, 0.45, 0.42], ["O", 0.2559, 0.1132, 0.3137], ["O", 0.8065, 0.7416, 0.6982], ["Al", 0.1413, 0.2624, 0.5277], ["Al", 0.7749, 0.7909, 0.6394], ["O", 0.2997, 0.8855, 0.2975], ["Al", 0.4247, 0.9681, 0.3454], ["Al", 0.1471, 0.114, 0.7296], ["O", 0.4208, 0.1837, 0.4764], ["Al", 0.2486, 0.5388, 0.5972], ["O", 0.8552, 0.418, 0.8124], ["O", 0.6352, 0.3496, 0.8638], ["O", 0.6294, 0.8448, 0.5374], ["O", 0.5386, 0.9064, 0.346], ["Al", 0.8099, 0.4142, 0.8812], ["Al", 0.6719, 0.7109, 0.5261], ["O", 0.5943, 0.2052, 0.7643], ["O", 0.8965, 0.9483, 0.617], ["Al", 0.2403, 0.4765, 0.2928], ["Al", 0.7991, 0.5638, 0.5731], ["Al", 0.777, 0.3809, 0.5022], ["Al", 0.5212, 0.7635, 0.3116], ["Al", 0.5288, 0.8139, 0.592], ["Al", 0.8744, 0.7088, 0.8582], ["O", 0.9535, 0.636, 0.5409], ["O", 0.1918, 0.4271, 0.2309], ["O", 0.541, 0.2705, 0.6712], ["O", 0.4257, 0.9497, 0.8681], ["Al", 0.8985, 0.2103, 0.8619], ["Al", 0.4106, 0.5478, 0.4612], ["Al", 0.3191, 0.828, 0.6181], ["O", 0.7696, 0.3561, 0.3655], ["O", 0.0283, 0.6818, 0.7012], ["O", 0.5351, 0.4049, 0.7932], ["Al", 0.5931, 0.8865, 0.4742], ["O", 0.0962, 0.8987, 0.3491], ["O", 0.8467, 0.2928, 0.9029], ["O", 0.3157, 0.269, 0.8572], ["Al", 0.1935, 0.9472, 0.2893], ["O", 0.5242, 0.4948, 0.697], ["Al", 0.1112, 0.0613, 0.3661], ["Al", 0.031, 0.6363, 0.4831], ["O", 0.2987, 0.8501, 0.3969], ["Al", 0.8894, 0.786, 0.4275], ["O", 0.8739, 0.0519, 0.8791], ["Ba", 0.0486, 0.914, 0.5426], ["O", 0.0317, 0.6177, 0.3585], ["O", 0.2964, 0.4249, 0.7756], ["O", 0.6023, 0.8491, 0.8786], ["O", 0.9445, 0.7459, 0.7948], ["O", 0.348, 0.7098, 0.5823], ["Al", 0.5117, 0.4898, 0.3512], ["O", 0.3684, 0.9812, 0.7175], ["O", 0.2991, 0.3267, 0.5005], ["O", 0.0375, 0.1556, 0.6933], ["O", 0.1037, 0.3678, 0.3349], ["O", 0.0344, 0.767, 0.4431], ["O", 0.5093, 0.5775, 0.518], ["O", 0.4337, 0.6648, 0.8318], ["Al", 0.4173, 0.3912, 0.7492], ["Al", 0.4921, 0.3811, 0.8623], ["O", 0.6816, 0.4402, 0.5299], ["Al", 0.8675, 0.5363, 0.3788], ["O", 0.1983, 0.6904, 0.4878], ["O", 0.5831, 0.6601, 0.3317], ["Ba", 0.6692, 0.1842, 0.6165], ["O", 0.811, 0.652, 0.3828], ["O", 0.8254, 0.1718, 0.7984], ["Al", 0.9949, 0.3788, 0.588], ["Ba", 0.8354, 0.9223, 0.7837], ["O", 0.3541, 0.5044, 0.6321], ["Al", 0.9193, 0.2197, 0.6933], ["Al", 0.6527, 0.4463, 0.684], ["O", 0.0025, 0.0849, 0.3263], ["Al", 0.0919, 0.5664, 0.6981], ["Ba", 0.4455, 0.3617, 0.5784], ["O", 0.7562, 0.4836, 0.6317], ["H", 0.3011, 0.7199, 0.2929], ["H", 0.2146, 0.4947, 0.2047], ["H", 0.3143, 0.2039, 0.3018], ["H", 0.0753, 0.8576, 0.2097], ["H", 0.0069, 0.8671, 0.9229], ["H", 0.6908, 0.9233, 0.8882], ["H", 0.9284, 0.0258, 0.8987], ["H", 0.4812, 0.0005, 0.8968]]}, "definitions": "The barrier for holes is the channel's valence edge less the insulator's, and that for electrons is the insulator's conduction edge less the channel's. By our own rule, the glass's valence edge passes over one filled level for every 20 anions, which in oxides usually puts it 0.2 to 0.7 eV under the highest, and with nitrogen can put it further. Its conduction edge passes over up to as many empty levels that are spread over fewer than ten atoms.", "run_times": ["r²SCAN and HSE06 on the channel in our DFT code, 2 runs (3 to 12 atoms): 10 to 58 s each on 16 vCPUs (AMD EPYC).", "melt, quench and vibrations of the glass with PET-MAD, 6 runs (120 atoms): 1,122 to 2,583 s each on 4 vCPUs (AMD EPYC, Intel Xeon).", "r²SCAN relaxation of the glass in our DFT code, 6 runs (120 atoms): 113 to 193 s each on 16 vCPUs (AMD EPYC, Intel Xeon).", "levels of the glass in our DFT code, once with HSE06 and twice with dielectric-dependent PBE0, 6 runs (120 atoms): 149 to 321 s each on 16 vCPUs (AMD EPYC, Intel Xeon).", "melt and quench of the film with PET-MAD, 16 runs (154 atoms): 941 to 3,355 s each on 4 vCPUs (AMD EPYC, Intel Xeon).", "relaxation of the sheet on the film with PET-MAD and D3, 16 runs (190 atoms): 416 to 954 s each on 4 vCPUs (AMD EPYC, Intel Xeon).", "r²SCAN+rVV10 relaxation of the stack in our DFT code, 16 runs (190 atoms): 68 to 245 s each on 16 vCPUs (AMD EPYC, Intel Xeon)."]}